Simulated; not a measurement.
{"material": "amorphous Si₉₃N₇ at 2.479 g/cm³", "nominal_atomic_percent": {"N": 7.0, "Si": 93.0}, "how_its_cells_were_made": "Learned potentials (NEPs) cooled 6 melts of about 101 atoms (starting temperature 2000 to 2200 K) at 3.5 to 60 K/ps, at the stated density. Of several coolings of each, the amorphous one of lowest energy was annealed by the learned potential PET-MAD. The amorphous ones were 6 from NEP89. VASP, in r²SCAN+rVV10 without spin, then relaxed each glass's atoms at 0 K. Springs hindered gas molecules from forming while it was hot. The density is an input. So fast a quench leaves far more dangling bonds than a real film has, and the composition may really crystallise or unmix.", "cell": "Number 3 of 6. One cell's values scatter about the glass's.", "atoms_in_the_cell": {"N": 8, "Si": 95}, "structure": {"method": "A learned potential's quench, last relaxed in r²SCAN+rVV10 by our DFT code.", "cubic_cell_side_angstrom": 12.303, "positions_angstrom": {"N": [[0.58, 9.68, 7.55], [7.93, 8.44, 11.04], [4.1, 2.7, 0.18], [0.95, 8.66, 4.87], [2.4, 10.53, 5.51], [11.82, 11.03, 5.31], [3.73, 7.98, 5.09], [2.83, 9.52, 2.87]], "Si": [[0.98, 10.13, 10.81], [9.54, 2.86, 12.1], [6.79, 11.19, 10.18], [5.3, 6.52, 0.26], [12.08, 0.43, 5.08], [6.87, 1.96, 1.86], [5.25, 7.8, 4.26], [3.55, 11.06, 0.21], [0.84, 2.24, 10.93], [11.97, 5.81, 0.71], [7.54, 1.71, 11.97], [1.75, 3.7, 3.74], [0.17, 1.16, 7.3], [0.35, 12.26, 11.61], [10.85, 4.71, 2.42], [9.99, 8.01, 4.74], [1.88, 5.28, 0.57], [11.73, 3.91, 4.42], [5.76, 5.55, 9.17], [8.67, 5.45, 2.18], [5.95, 10.02, 3.56], [5.91, 7.74, 8.35], [10.62, 1.09, 8.79], [2.52, 7.01, 8.19], [11.09, 9.6, 10.27], [10.55, 11.86, 10.55], [3.18, 6.57, 5.99], [9.62, 8.37, 11.52], [0.2, 6.56, 8.19], [5.22, 10.85, 7.36], [11.56, 8.72, 8.19], [2.25, 3.26, 9.38], [10.32, 10.39, 4.66], [6.7, 7.67, 6.13], [5.17, 4.15, 3.48], [2.59, 8.91, 11.89], [1.8, 10.24, 8.67], [12.18, 7.51, 4.15], [5.52, 2.75, 11.29], [9.75, 5.03, 7.49], [10.86, 2.47, 1.78], [11.01, 2.94, 10.25], [5.47, 2.19, 8.89], [2.92, 3.01, 5.64], [8.35, 2.58, 4.84], [7.32, 9.22, 1.9], [11.94, 4.87, 6.57], [4.58, 2.37, 1.86], [0.4, 11.45, 1.57], [9.3, 9.13, 7.72], [2.53, 5.86, 2.72], [0.77, 10.04, 5.89], [8.61, 4.99, 12.21], [10.29, 8.75, 1.4], [0.95, 2.38, 1.96], [4.83, 9.77, 10.91], [8.79, 7.67, 2.78], [12.3, 7.77, 1.86], [8.8, 11.05, 6.3], [4.55, 4.65, 5.74], [8.65, 0.87, 7.48], [1.29, 0.52, 3.25], [2.12, 0.11, 7.99], [8.92, 7.11, 6.59], [3.41, 5.38, 9.58], [6.79, 0.84, 5.33], [8.44, 11.24, 1.59], [6.51, 8.5, 12.11], [10.56, 10.86, 2.34], [6.59, 0.26, 8.34], [6.45, 4.93, 11.32], [3.59, 0.6, 3.04], [8.29, 3.26, 7.03], [2.58, 9.12, 4.51], [1.31, 5.81, 4.74], [7.58, 9.07, 9.42], [8.42, 11.91, 11.65], [6.06, 3.96, 7.47], [7.05, 0.03, 3.14], [6.76, 10.04, 5.8], [3.42, 11.73, 6.24], [3.48, 1.25, 9.39], [4.78, 0.03, 11.08], [4.07, 10.7, 2.45], [4.39, 1.21, 5.11], [10.36, 6.21, 11.38], [4.02, 9.15, 8.72], [4.83, 6.24, 2.54], [1.61, 9.39, 1.62], [2.36, 3.06, 0.2], [3.2, 6.63, 11.57], [7.43, 3.82, 3.18], [1.22, 3.22, 7.27], [10.47, 1.84, 4.05], [11.01, 5.18, 9.45]]}}, "density": {"method": "It's an input.", "g_per_cm3": 2.48}, "pressure": {"method": "The static pressure at that density, in r²SCAN+rVV10 by our DFT code.", "known_error": "It was within 1.5 GPa of VASP's in 19 films. It depends on the quench, and isn't a prediction of a deposited film's stress.", "gpa": 2.7}, "thermal_conductivity": {"method": "Calculated by the harmonic theory of Allen and Feldman, in r²SCAN+rVV10 without spin, by our plane-wave PAW DFT code. That relaxed the cell's atoms again at its volume, to 0.003 eV/Å, and found its force constants by perturbation theory, at 500 eV and the k-point (¼, ¼, ¼). They were interpolated to 4×4×4 wavevectors. The long-ranged forces of the Born charges are left out in this cell, where the filled and empty levels at that k-point, which may be a defect's, lie within 0.5 eV, and the levels there are smeared by 0.05 eV. A mode's diffusivity sums its couplings to the others by the heat flux, and we gave that sum's delta function a Gaussian's standard deviation of 1.1 meV, which is four spacings of the lower half of the modes. The modes have Bose–Einstein statistics, and the structure is frozen at every temperature. Anharmonicity, the long free paths of sound waves, any electrons' heat and a film's interfaces are left out.", "known_error": "It failed its check, and can read far too low. For 17 films of silicon nitride, silicon and carbon at room temperature, it gave a median 0.7 of the measured value, and 0.4 to 1.0 for eight in ten. It told them apart no better than one constant does. Hydrogenated silicon came out at a third of the measured value, and a bulk diamond-like carbon at under a tenth. Three carbon films read 0.8 to 1.5 at room temperature, and 0.4 to 0.9 at 100 K.", "cautions": ["Some of these results are doubtful; see the notes after them."], "at_300_k_w_per_m_k": 0.785, "along_x_y_and_z_at_300_k_w_per_m_k": [0.857, 0.708, 0.79], "by_temperature_w_per_m_k": {"100 K": 0.458, "150 K": 0.611, "200 K": 0.699, "250 K": 0.752, "300 K": 0.785, "400 K": 0.821, "500 K": 0.84, "600 K": 0.85}, "notes_on_the_results": {"cautions": ["In this cell, halving or doubling the Gaussian changes the value at 100 K by 15%."]}}, "run_times": ["r²SCAN+rVV10 relaxation, perturbation theory and Allen–Feldman sums in our DFT code (103 atoms): 1,779 s on 16 vCPUs (AMD EPYC)."]}